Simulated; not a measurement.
{"formula": "ErTaO4", "space_group": "C2/c", "property": "band gap under pressure", "method": {"name": "r²SCAN, from cells of slightly less and more volume with the shape and atoms relaxed, at 0 K", "program": "our DFT code", "known_error": "In our tests of r²SCAN on nine mostly stiff crystals without moments, the gap's dE/d ln V was on average 1.0 eV from the measured one and its dE/dP 7 meV per GPa, though a soft crystal's error per GPa can be many times that; none of those tests used our PAW files with 4f in the core."}, "notes": ["With 4f held in the core, the band edges are those of the other electrons, and the real crystal may have a 4f level between them.", "The slopes leave out spin–orbit coupling, which can change them.", "The remaining notes are on the crystal's structure and ground state.", "Er is calculated as trivalent, with its 4f electrons held in the core, so their moment and levels are left out. Its PAW file is pslibrary's, regenerated with an added f projector that was set by agreement with VASP.", "The gap in r²SCAN is usually too narrow, but the 4f levels that are left out, above all Pr's and Tb's, can really lie inside a wide gap, and make the real one narrower still.", "The ground state's values with spin–orbit coupling are our DFT code's without it, plus the changes that VASP finds in r²SCAN, since our DFT code can't add it with our PAW files that hold 4f electrons in the core."], "caution": "Some of these results are doubtful; see the notes after them.", "values": {"gap_slope_with_pressure_meV_per_GPa": 1.7, "gap_slope_with_log_volume_eV": -0.29, "least_direct_gap_slope_with_log_volume_eV": 0.85, "hydrostatic_bulk_modulus_GPa": 171}, "structure": {"cell": {"a": 6.944, "b": 10.861, "c": 5.038, "beta": 130.93}, "sites": [["Er", "4e", 0, 0.1311, 0.25], ["Ta", "4e", 0, 0.603, 0.25], ["O", "8f", 0.1598, 0.289, 0.6605], ["O", "8f", 0.2452, 0.4687, 0.2148]], "relaxed_in": "r²SCAN", "starting_structure": "a calculated one from the Materials Project"}, "ground_state": {"method": "r²SCAN", "program": "our DFT code", "energy_above_hull_meV_per_atom": 0, "band_gap_eV": 4.66, "band_gap_with_spin_orbit_eV": 4.62, "magnetic_order_without_4f_moments": "none"}, "notes_on_the_results": {"notes": ["With 2% less and more volume (steps of 0.02 in ln V), and the shape and atoms relaxed, the pressure changes by +3.58 and −3.26 GPa, which is a bulk modulus of 171 GPa. Each 1% of volume changes a by 0.28%, b by 0.46% and c by 0.23%, and the angles too.", "The r²SCAN gap changes by +8 meV when squeezed and by −3 meV when stretched, so dE/d ln V is −0.29 eV and dE/dP is 1.7 meV per GPa. The two sides differ, so that slope is rough.", "The least direct gap changes by −15 meV when squeezed and by +19 meV when stretched, so its dE/d ln V is 0.85 eV and its dE/dP is −5.0 meV per GPa.", "A slope of under 1 eV in the volume is within the method's error, so even its sign is unsure."]}, "run_times": {"this_property": ["Our DFT code, r²SCAN relaxation in a fixed cell, 9 runs (12 atoms, 288 k-points): from 12 s (2 steps) to 23 s (6 steps) on 16 vCPUs (AMD EPYC), summing to 2.4 min.", "Our DFT code, r²SCAN single point with band energies, 3 runs (12 atoms, 75 k-points, bands at 65 k-points): 10 to 12 s each on 4 vCPUs (AMD EPYC), summing to 33 s.", "Together these used 41 vCPU-minutes."]}}